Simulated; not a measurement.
{"formula": "CoIr2", "space_group": "Cm", "property": "relaxed structure and formation energy", "method": {"name": "r²SCAN", "program": "dft", "known_error": "On magnetic metals in our tests, it missed measured formation enthalpies by 0.08 eV per atom and volumes by 2% on average. Its competing phases and elements may have used one too. Put on one zero, their energies agreed within 0.13 meV per atom in nine of ten, but about one magnetic run in fifty ended in another state."}, "notes": ["A learned potential took the relaxation's first steps, and DFT finished it. No distortion of lower symmetry was looked for, except any that an order of spins or orbitals brings, so the crystal may be unstable against one.", "The values with spin–orbit coupling rest on a further run, with no atom moved and the spins started along c. All the others leave it out.", "The hull is built from a list of measured and predicted phases of these elements, in the same method. Most of those were relaxed by a learned potential and then loosely by DFT, which in a few left the potential's cell as it was.", "In our tests the cohesive energies of 22 transition metals missed by 0.4 eV per atom on average, and a compound carries its elements' errors in proportion.", "The states at the Fermi level are averaged over about 0.1 eV.", "A label such as Co1 counts that element's sites, in the structure's order.", "The formation energy is relative to ferromagnetic fcc Co (lower in r²SCAN than its usual form) and fcc Ir.", "r²SCAN puts the magnetic metals Cr, Fe and Co too low in energy beside many of their compounds, so one that has been made can seem unstable, most of all where that element is among its competing phases. In our tests, the formation energies of CoSb, Co₂P, Zr₂Co, HfCo₂, FeGe, FeSi and Cr₃Si lay about 0.1 to 0.2 eV per atom above measured ones, but those of Pt's alloys with Cr or Fe (CrPt₃, FePt, FePt₃ and Fe₃Pt) lay about as far below.", "r²SCAN can give a metal moments that are too large, or that the real one lacks, and can choose the wrong order."], "values": {"formation_energy_eV_per_atom": 0.017, "energy_above_hull_meV_per_atom": 17, "cohesive_energy_eV_per_atom": 6.31, "band_gap_eV": 0.0, "states_at_fermi_level_per_eV_per_atom": 0.83, "unenhanced_sommerfeld_coefficient_mJ_per_K2_per_mol_of_atoms": 1.96, "density_g_per_cm3": 18.37, "volume_Å3_per_atom": 13.36, "magnetic_order": "ferromagnetic", "kind_of_order_is_decided_in_this_method": true, "net_moment_μB_per_formula_unit": 2.76, "formation_energy_with_spin_orbit_eV_per_atom": 0.012, "band_gap_with_spin_orbit_eV": 0.0, "states_at_fermi_level_with_spin_orbit_per_eV_per_atom": 0.85, "dimensions_of_bonding": 3, "is_polar": true, "nearest_neighbours_Å": {"Co–Ir": 2.57, "Ir–Ir": 2.62}, "neighbours": {"Co1": "8 Ir at 2.57 to 2.72 Å and 4 Co (2 at 2.62 and 2 at 2.69 Å) [anticuboctahedron]", "Co2": "8 Ir at 2.61 to 2.73 Å and 4 Co (2 at 2.62 and 2 at 2.69 Å) [anticuboctahedron]", "Ir1": "4 Co (1 at 2.57, 2 at 2.62 and 1 at 2.65 Å) and 8 Ir at 2.66 to 2.71 Å [anticuboctahedron]", "Ir2": "9 Ir at 2.62 to 2.71 Å and 3 Co (2 at 2.65 and 1 at 2.68 Å) [anticuboctahedron]", "Ir3": "8 Ir at 2.62 to 2.69 Å and 4 Co (2 at 2.72 and 2 at 2.73 Å) [anticuboctahedron]", "Ir4": "5 Co (1 at 2.60, 2 at 2.61 and 2 at 2.65 Å) and 7 Ir at 2.65 to 2.70 Å [anticuboctahedron]"}, "lowest_mixture_of_other_formulas": [{"formula": "Ir", "share_of_atoms": 0.667}, {"formula": "Co", "share_of_atoms": 0.333}], "energy_above_that_mixture_meV_per_atom": 17}, "structure": {"cell": {"a": 9.701, "b": 2.691, "c": 6.326, "beta": 103.87}, "sites": [["Co", "2a", 0, 0, 0], ["Co", "2a", 0.3375, 0, 0.6791], ["Ir", "2a", 0.0577, 0, 0.6238], ["Ir", "2a", 0.3924, 0, 0.284], ["Ir", "2a", 0.6686, 0, 0.3386], ["Ir", "2a", 0.7258, 0, 0.9492]], "relaxed_in": "r²SCAN", "before_relaxation": {"source": "a calculated one from the Alexandria database", "space_group": "Cm", "cell": {"a": 9.777, "b": 2.704, "c": 6.351, "beta": 103.85}, "sites": [["Co", "2a", 0, 0, 0], ["Co", "2a", 0.3377, 0, 0.679], ["Ir", "2a", 0.0578, 0, 0.6246], ["Ir", "2a", 0.3927, 0, 0.2837], ["Ir", "2a", 0.6687, 0, 0.3395], ["Ir", "2a", 0.7258, 0, 0.9492]]}}, "notes_on_the_results": {"notes": ["Another structure of this formula, one from Alexandria in space group Immm, lies 30 meV per atom above the crystal."]}, "run_times": {"relaxation_and_ground_state": ["The learned potential PET-OMat, first guess at the structure, which DFT may not use (6 atoms): 9 s on 4 vCPUs (AMD EPYC).", "r²SCAN single point, 5 runs (6 atoms): from 13 s (120 k-points, spin-polarised) to 40 s (576 k-points, spin-polarised, light settings) on 4 vCPUs (AMD EPYC), summing to 2.4 min.", "r²SCAN single point, 13 runs (spin-polarised): from 18 s (12 atoms, 320 k-points, light settings) to 2.3 min (24 atoms, 160 k-points, light settings) on 16 vCPUs (AMD EPYC), summing to 10 min.", "r²SCAN relaxation, 3 runs (spin-polarised): from 27 s (12 atoms, 225 k-points, 5 steps) to 2.6 min (12 atoms, 240 k-points, 7 steps) on 16 vCPUs (AMD EPYC), summing to 3.5 min.", "r²SCAN single point (6 atoms, 576 k-points, spin-polarised, light settings): 76 s on 4 vCPUs (AMD EPYC).", "r²SCAN single point with band energies, 2 runs (6 atoms, 1,152 k-points, bands at 388 k-points, spin-polarised): 34 to 43 s each on 16 vCPUs (AMD EPYC).", "r²SCAN single point with density of states (6 atoms, 240 k-points, 1,920-point k-mesh for the density of states, spin-polarised): 18 s on 16 vCPUs (AMD EPYC).", "r²SCAN+SOC single point with density of states (6 atoms, 240 k-points, 1,920-point k-mesh for the density of states): 3.9 min on 16 vCPUs (AMD EPYC).", "Together these used 5.4 vCPU-hours."]}}